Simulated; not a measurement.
{"formula": "CrNiAs", "space_group": "Pnma", "property": "magnetic ground state among collinear orders", "method": {"name": "r²SCAN", "program": "dft", "known_error": "On metals of V to Ni other than oxides and halides in our tests, it told rightly whether a magnet has a net moment or is an antiferromagnet in 82 of 96, made strong magnets' net moments 14% too large on average, and gave moments to 13 of 22 that have no magnetic order. Its competing phases and elements may have used any of our builds. Put on one zero, their energies agreed within 0.13 meV per atom in nine of ten, but about one magnetic run in fifty ended in another state."}, "notes": ["The moments are spins alone, and a site's is that within a sphere whose radius is about 0.4 of its atom's shortest bond.", "The polarisation is averaged over about 0.1 eV.", "Moments that are too large can reverse the polarisation's sign, as they do in iron.", "In our tests r²SCAN made most magnetic metals' net moments too large, a few by over half. A weak moment can be several times too large, and even a large one may not be real.", "r²SCAN's large moments on Cr made several metals' volumes over 5% too large in our tests."], "caution": "Some of these results are doubtful; see the notes after them.", "values": {"magnetic_order": "ferromagnetic", "kind_of_order_is_decided_in_this_method": true, "net_moment_μB_per_formula_unit": 3.06, "magnetisation_T": 0.89, "site_moments_μB": {"Cr": 3.12, "Ni": -0.14, "As": -0.13}, "spin_polarisation_at_fermi_level_percent": 46, "list_of_orders": [{"order": "parallel spins", "energy_meV_per_magnetic_atom": 0}, {"order": "spins opposed in none of the Cr–Cr pairs at 3.10 Å, half at 3.29 Å and half at 6.75 Å", "energy_meV_per_magnetic_atom": 84}, {"order": "spins opposed in half of the Cr–Cr pairs at 3.10 Å, all at 3.29 Å and none at 6.75 Å", "energy_meV_per_magnetic_atom": 98}, {"order": "spins opposed in all of the Cr–Cr pairs at 3.10 Å, half at 3.29 Å and half at 6.75 Å", "energy_meV_per_magnetic_atom": 102}]}, "measured": ["Measured on CrNiAs (P-62m): net moment 0.37 μB/atom (at 4.2 K, from magnetisation, by an Arrott plot, on a polycrystal).", "Measured on CrNiAs (P-62m): ordered moment 1.25 μB (powder, for Cr, neutron diffraction).", "Measured on CrNiAs (P-62m): ordered moment 0.15 μB (powder, for Ni, neutron diffraction).", "Measured on CrNiAs (P-62m): saturation moment per atom 0.3713 μB (powder, 4.2 K, SQUID magnetometry)."], "structure": {"cell": {"a": 6.221, "b": 3.663, "c": 7.056}, "sites": [["Cr", "4c", 0.0341, 0.25, 0.1744], ["Ni", "4c", 0.1355, 0.25, 0.5618], ["As", "4c", 0.2558, 0.25, 0.8731]], "relaxed_in": "r²SCAN", "starting_structure": "a calculated one from the Open Quantum Materials Database"}, "ground_state": {"method": "r²SCAN", "program": "dft", "energy_above_hull_meV_per_atom": 0}, "notes_on_the_results": {"notes": ["By their coarse meshes of k-points, the list's energies can be several meV off.", "This is the lowest state found from 13 collinear starts. The list's distances and energies, per Cr, are from rougher runs with fewer k-points, on the structure relaxed from parallel spins. With the two compared states relaxed and with the full k-points, the best other state (spins opposed in all of the pairs at 3.10 Å, half at 3.29 Å and half at 6.75 Å) lies 67 meV per Cr higher. The list leaves out further states, from +107 up.", "The best other state, which lay at +102 meV per Cr in the rougher runs, has relaxed into a structure that differs from the ground state's by a strain of up to 1.7% and shifts of up to 0.10 Å. A start with parallel spins that is relaxed from there reaches no clearly lower form."]}}